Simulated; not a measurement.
{"title": "Selective deposition: binding and first reactions of Ru(dmbd)(CO)₃ [tricarbonyl(2,3-dimethylbutadiene)ruthenium] on amorphous Al₂O₃ with 7.2 OH per nm²", "notation": "A star marks what is bound to the surface. ·H marks a molecule or ligand that has taken up a hydrogen. dmbd is 2,3-dimethylbutadiene and CO is carbonyl.", "series": [{"series": "Selective deposition: Ru(dmbd)(CO)₃ [tricarbonyl(2,3-dimethylbutadiene)ruthenium] on each surface", "what_changes": "the surface"}, {"series": "Selective deposition: each precursor on amorphous Al₂O₃ with 7.2 OH per nm²", "what_changes": "the precursor"}], "method": {"slab": "The slab was cut from a glass that the learned potential PET-MAD-S 1.6 quenched from the melt, and that r²SCAN+rVV10 relaxed to zero stress. Its lower part is held, and carries three split water molecules. That potential placed the water, and annealed the slab, and r²SCAN+rVV10 then chose among several forms. For this record DFT relaxed all but the 52 held atoms of the slab's 111 (Al₃₆H₁₄O₆₁), in a periodic cell of 10.36 by 10.70 Å at 90° (1.11 nm²) that is 32.5 Å high.", "dft": "Plane-wave PAW DFT, with a cutoff of 540 eV (around which the plane waves fade out), the Γ point alone, Gaussian smearing of 0.01 eV and a dipole correction. Each gas is one molecule in a box, at the same cutoff. Structures were converged on r²SCAN+rVV10's own forces, to 0.03 eV/Å unless a doubt says otherwise, by our optimiser, in which a learned potential only chooses the next point. Each energy is then a single point with a search for lower electronic states, magnetic ones included. The values in HSE06-D3(BJ), optB88-vdW, rev-vdW-DF2 and ωB97M-V are such single points on r²SCAN+rVV10's structures, and not those methods' own minima or saddles.", "search_for_poses": "Poses of the whole molecule were proposed by the learned potential PET-MAD-S 1.6.0 and another learned potential, from 240 starts and by brief heating. DFT relaxed 7 of the lowest. The bound state is the lowest that stayed whole, of those and of the reactions' own starts, and a lower one may exist.", "search_for_reactions": "The sorts of reaction were chosen by rule, from the molecule's groups and the face's sites. Each was searched with the potential PET-MAD (PET-MAD-S 1.6, learned from r²SCAN without spin), with D3(BJ) added, from many docked starts at a few sites of each kind and from the lowest poses, by climbing from half-made bonds and by driving them. A second search with a learned potential proposed further paths. DFT followed the likeliest paths of the likeliest sorts, going by their tops and by how firmly their products are held. A product is its own path's, and a lower one may lie at another site. A saddle has a negative curvature in DFT, and was followed down on both sides. No barrier was searched for between the gas, the bound state and a path's own start. A lower path, or another reaction altogether, may exist.", "warnings": "The optimiser's points go through the program's interface for dynamics, which can warn of a trajectory's energy whenever the search jumps to an unrelated structure. A real change of electronic state at a given structure shows against its single point, and is then listed as a doubt.", "states": "All of these are r²SCAN+rVV10's, unless a key names another method. An atom's number is its place in the cell, and a bonded neighbour is any atom within about 1.3 times the sum of the covalent radii, which at a saddle can be a mere contact. Energies count from the surface before the step, with any arriving gas far away. An imaginary wavenumber is from DFT's curvature along a direction that the optimiser's model gave, so its size is a lower limit. A slab's gap and edges are those of the whole thin slab at its k-points, surface states and underside included, so they aren't the material's own. Where a molecule has no bound empty level, its LUMO is a state of its box. The dipole is the whole cell's, and is positive where its positive end is on top. Lists of vibrations hold the other atoms still, and so can give a smaller imaginary one. Positions are those of the molecule and the atoms that hold it, with the vacuum along +z."}, "known_errors": ["This method's transition states missed our check against measurements: r²SCAN+rVV10 put 18 of 19, mostly of small molecules on silicon and metals, lower against the gas than experiments do, and was off by 0.38 eV on average (76% of their mean size, or 3.7 decades in a rate at 250 °C), and rev-vdW-DF2 by 0.30 eV (59%). A second check judged r²SCAN+rVV10's mean errors by pass marks that we fixed beforehand. Its measurements are mostly of small molecules, and its desorptions mostly of weakly bound ones, near 200 K. The 55 free-energy barriers to desorption from metals were 22% off, mostly too high, which passes, but is no better than guessing one value for all (rev-vdW-DF2 was 30% off, mostly too low, and misses). Without Au and Ag r²SCAN+rVV10's error is 32%, which would miss. The 31 on bare oxides and graphite were 18% off, which passes (rev-vdW-DF2 was 29% off, and misses). The 20 prefactors of desorption were 1.5 decades off, mostly too high, which only just passes, but is no better than guessing one value for all. The 16 free-energy barriers to a first reaction on metals were 26% off, mostly too low, which misses (rev-vdW-DF2 was 26% off, mostly too low, and misses). The 14 free-energy barriers to a layer's decomposition on metals were 51% off, mostly too high, which misses, and is no better than guessing one value for all (rev-vdW-DF2 was 50% off, and misses). The worst was four times too high, in a perfect layer that left its fragments no free site, and 3 more layers gave no value. The 10 chances that a precursor reacts at a collision were 4.2 decades off, too high in 8, which misses, and is no better than guessing one value for all (rev-vdW-DF2 was 4.0 decades off, too high in 8, and misses). About half of those references are our estimates from the dose that saturates a face, whereas the calculation is for its best site. The 12 chances that H₂ or CH₄ reacts at a collision with a metal were 1.6 decades off, too high in 12, which passes (rev-vdW-DF2 was 1.0 decades off, too high in 10, and passes). The 43 full layers' densities were 27% off, which misses. On metals the outcome was right for 42 of 43 molecules that react on heating, and 18 of 27 that leave whole, which misses. Another 5 of its slowest cases hadn't ended. No rate was checked for a precursor of Mo, Ru or Hf, on a native oxide, or for any precursor on a layer.", "In r²SCAN+rVV10, 39 bound states moved by 0.02 eV on average (1% of the binding), and by 0.2 eV at most. The tops of 34 fastest reactions moved by 0.11 eV (11% of the barrier): four were lower by 0.1 to 0.5 eV, and three were higher, the worst by 0.8 and 1.2 eV. Once a slower reaction's top fell by 0.5 eV, which made it the fastest. Both searches share their potentials and their rules for sites, so they can miss the same path.", "Outside the rates, energies are electronic ones, extrapolated to no smearing, with no zero-point, thermal or entropy terms and no spin–orbit coupling. They hold for this slab and coverage, and the slab's size wasn't varied for this case.", "The face is one ideal slab, without steps, defects or impurities other than any that its description names, and it carries one such molecule in each cell.", "These are calculated steps on ideal slabs, and no forecast of whether or where a film grows, even where the methods agree. A rule that we built on such steps called 22 of 50 published cases of selective deposition rightly (44%), where always saying “no selectivity” gets 25.", "The Al₂O₃ slab isn't in its lowest form. The values here count from the slab as it was prepared, unless they say otherwise."], "doubts": ["This is one patch of 1.1 nm² of one glass, whose sites differ from each other and from other patches'.", "Some of these results are doubtful; see the notes after them."], "binding": {"value": {"quantity": "adsorption energy, which is negative where it binds. With its sign turned it's the barrier to desorption, if none lies in the way of adsorption", "eV": {"r²SCAN+rVV10": -0.98, "HSE06-D3(BJ)": -1.04, "optB88-vdW": -1.13, "rev-vdW-DF2": -0.85, "ωB97M-V": -1.01}, "agreement": "The slab's 5 methods with dispersion agree on the sign, and span 0.28 eV, or 29% of r²SCAN+rVV10's value."}, "relaxed_poses_above_the_lowest_in_r²SCAN+rVV10_eV": "0.00, 0.01, 0.01, 0.02, 0.05, 0.13, 0.15. These are the relaxations' own energies, before any search for a lower magnetic state.", "held_by": "no bond or hydrogen bond, going by distances", "shortest_distances_Å": {"its O to the face's Al": 2.49}, "states": {"the surface alone": {"bonded_neighbours_Å": {"Al89": "O90 1.82, O81 1.85, O71 1.85, O56 1.88, O78 1.93", "H101": "O100 0.96"}, "bader_charges_e": {"Al89": 2.59, "H101": 0.61}, "gap_eV": {"r²SCAN+rVV10": 4.59, "HSE06-D3(BJ)": 5.68}, "band_edges_from_the_vacuum_eV": {"r²SCAN+rVV10": {"highest_filled": -6.72, "lowest_empty": -2.14}, "HSE06-D3(BJ)": {"highest_filled": -7.6, "lowest_empty": -1.92}}, "dipole_e_Å": -0.24}, "the free molecule": {"bonded_neighbours_Å": {"Ru112": "C131 1.91, C129 1.91, C133 1.91, C118 2.20, C113 2.20, C116 2.21, C114 2.21", "C113": "H120 1.08, H119 1.08, C114 1.44, Ru112 2.20", "O134": "C133 1.14"}, "bader_charges_e": {"Ru112": 0.87, "C113": -0.16, "O134": -1.19}, "homo_lumo_gap_eV": {"r²SCAN+rVV10": 4.22, "HSE06-D3(BJ)": 5.02}}, "the bound molecule": {"bonded_neighbours_Å": {"Al89": "O90 1.82, O71 1.85, O81 1.86, O56 1.94, O78 1.94", "H101": "O100 0.97", "Ru112": "C133 1.90, C131 1.91, C129 1.92, C118 2.21, C113 2.21, C114 2.24, C116 2.24", "C113": "H120 1.08, H119 1.09, C114 1.44, Ru112 2.21", "O134": "C133 1.15"}, "bader_charges_e": {"Al89": 2.6, "H101": 0.61, "Ru112": 0.85, "C113": -0.22, "O134": -1.24, "sum over the atoms from the gas": 0.01}, "gap_eV": {"r²SCAN+rVV10": 3.92, "HSE06-D3(BJ)": 4.62}, "dipole_e_Å": -0.12}}, "vibrations": {"method": "r²SCAN+rVV10, harmonic, with imaginary wavenumbers written as negative", "moving_atoms": "C9H10O3Ru", "zero_point_energy_less_the_reactants_eV": 0.03, "wavenumbers_per_cm": [3198, 3191, 3129, 3121, 3101, 3090, 3088, 3081, 3019, 3015, 2094, 2034, 1978, 1516, 1507, 1494, 1487, 1472, 1470, 1439, 1406, 1399, 1353, 1279, 1211, 1047, 1046, 1035, 1013, 1008, 963, 949, 927, 838, 805, 734, 622, 589, 559, 540, 516, 506, 494, 476, 464, 457, 451, 446, 438, 400, 381, 360, 329, 206, 197, 181, 148, 144, 110, 92, 84, 76, 72, 55, 46, 41, 28, 25, 15]}, "positions_Å": "O56 8.60 5.92 13.53; O71 8.88 6.74 15.95; O78 6.49 7.14 14.84; O81 6.04 4.70 14.89; Al89 7.63 5.61 15.18; O90 8.66 4.12 15.36; O100 7.66 1.56 16.42; H101 6.95 1.83 17.01; Ru112 5.23 3.05 19.02; C113 4.72 1.44 17.60; C114 3.77 1.40 18.68; C115 3.58 0.15 19.47; C116 3.04 2.60 18.92; C117 2.03 2.72 20.02; C118 3.35 3.72 18.08; H119 5.34 0.55 17.50; H120 4.46 1.90 16.65; H121 3.27 0.33 20.50; H122 2.82 -0.47 18.98; H123 4.50 -0.44 19.49; H124 2.29 2.14 20.90; H125 1.07 2.36 19.64; H126 1.90 3.76 20.31; H127 2.91 4.67 18.37; H128 3.45 3.59 17.00; C129 6.60 1.98 19.82; O130 7.42 1.30 20.26; C131 5.01 4.14 20.58; O132 4.85 4.78 21.52; C133 6.28 4.31 18.05; O134 6.86 5.15 17.51"}, "reactions": [{"sort": "loss of its CO to the gas", "equation": "Ru(dmbd)(CO)₃ → Ru(dmbd)(CO)₂* + CO", "reacting_bonds": {"where_the_path's_search_began": "at an OH bonded to one Al", "bonds_to_form": ["Ru112–O109"], "bonds_to_break": ["Ru112–C131"]}, "outcome": "One saddle was found on the path.", "values": [{"quantity": "barrier, from the bound molecule to the highest saddle", "eV": {"r²SCAN+rVV10": 1.55, "HSE06-D3(BJ)": 1.63, "optB88-vdW": 1.52, "rev-vdW-DF2": 1.63, "ωB97M-V": 1.46}, "agreement": "The slab's 5 methods with dispersion span 0.17 eV, or 11% of r²SCAN+rVV10's value."}, {"quantity": "energy of the highest saddle, from the reactants apart", "eV": {"r²SCAN+rVV10": 0.58, "HSE06-D3(BJ)": 0.59, "optB88-vdW": 0.39, "rev-vdW-DF2": 0.78, "ωB97M-V": 0.45}, "agreement": "The slab's 5 methods with dispersion agree on the sign, and span 0.39 eV, or 67% of r²SCAN+rVV10's value."}, {"quantity": "reaction energy with all the products on the surface, from the reactants apart", "eV": {"r²SCAN+rVV10": 0.06, "HSE06-D3(BJ)": 0.04, "optB88-vdW": -0.09, "rev-vdW-DF2": 0.3, "ωB97M-V": -0.17}, "agreement": "The slab's 5 methods with dispersion disagree on the sign, and span 0.47 eV, about a value near zero."}, {"quantity": "reaction energy with the by-product in the gas, from the reactants apart", "eV": {"r²SCAN+rVV10": 0.26, "HSE06-D3(BJ)": 0.23, "optB88-vdW": 0.14, "rev-vdW-DF2": 0.44, "ωB97M-V": 0.05}, "agreement": "The slab's 5 methods with dispersion agree on the sign, and span 0.39 eV, or 150% of r²SCAN+rVV10's value."}, {"quantity": "desorption energy of the by-product, which includes the surface's relaxation afterwards, with no barrier searched for", "eV": {"r²SCAN+rVV10": 0.19, "HSE06-D3(BJ)": 0.19, "optB88-vdW": 0.23, "rev-vdW-DF2": 0.14, "ωB97M-V": 0.22}, "agreement": "The slab's 5 methods with dispersion agree on the sign, and span 0.09 eV, or 47% of r²SCAN+rVV10's value."}], "states": [{"state": "the path's start", "is": "a minimum", "energy_eV": -0.84, "lengths_Å": {"Ru112–O109": 4.08, "Ru112–C131": 1.89}, "bonded_neighbours_Å": {"O109": "H110 0.96, Al73 1.80", "Ru112": "C131 1.89, C129 1.91, C133 1.92, C116 2.20, C118 2.21, C114 2.21, C113 2.22", "C131": "O132 1.15, Ru112 1.89"}, "bader_charges_e": {"O109": -1.4, "Ru112": 0.88, "C131": 0.95, "sum over the atoms from the gas": -0.03}, "gap_eV": {"r²SCAN+rVV10": 3.94, "HSE06-D3(BJ)": 4.52}, "dipole_e_Å": 0.06}, {"state": "the saddle", "is": "a saddle", "energy_eV": 0.58, "lengths_Å": {"Ru112–O109": 2.77, "Ru112–C131": 2.76}, "angles_deg": {"C131–Ru112–O109": 56}, "imaginary_wavenumber_per_cm": 139, "bonded_neighbours_Å": {"O109": "H110 0.96, Al73 1.82", "Ru112": "C133 1.85, C129 1.87, C113 2.10, C114 2.21, C118 2.22, C116 2.26", "C131": "O132 1.13"}, "bader_charges_e": {"O109": -1.36, "Ru112": 0.85, "C131": 1.15}, "gap_eV": {"r²SCAN+rVV10": 2.58, "HSE06-D3(BJ)": 3.46}, "dipole_e_Å": -0.06}, {"state": "the path's end", "is": "a minimum", "energy_eV": 0.06, "lengths_Å": {"Ru112–O109": 2.23, "Ru112–C131": 3.7}, "bonded_neighbours_Å": {"O109": "H110 0.96, Al73 1.84, Ru112 2.23", "Ru112": "C133 1.86, C129 1.87, C113 2.12, C118 2.20, C114 2.22, C116 2.23, O109 2.23", "C131": "O132 1.13"}, "bader_charges_e": {"O109": -1.34, "Ru112": 0.91, "C131": 1.21}, "gap_eV": {"r²SCAN+rVV10": 3.13, "HSE06-D3(BJ)": 3.85}, "dipole_e_Å": -0.13}, {"state": "the surface after the step", "is": "a minimum", "lengths_Å": {"Ru112–O109": 2.22}, "bonded_neighbours_Å": {"O109": "H110 0.96, Al73 1.86, Ru112 2.22", "Ru112": "C133 1.86, C129 1.87, C113 2.12, C118 2.20, C114 2.22, C116 2.23, O109 2.22"}, "bader_charges_e": {"O109": -1.34, "Ru112": 0.9}, "gap_eV": {"r²SCAN+rVV10": 3.14, "HSE06-D3(BJ)": 3.84}, "band_edges_from_the_vacuum_eV": {"r²SCAN+rVV10": {"highest_filled": -5.2, "lowest_empty": -2.06}, "HSE06-D3(BJ)": {"highest_filled": -5.69, "lowest_empty": -1.85}}, "dipole_e_Å": -0.16}, {"state": "the leaving gas", "is": "a molecule of CO", "bonded_neighbours_Å": {"C131": "O132 1.13"}, "bader_charges_e": {"C131": 1.21}, "homo_lumo_gap_eV": {"r²SCAN+rVV10": 7.82, "HSE06-D3(BJ)": 9.19}}], "vibrations_at_its_top": {"method": "r²SCAN+rVV10, harmonic, with imaginary wavenumbers written as negative", "moving_atoms": "C9H11O3Ru", "zero_point_energy_less_the_reactants_eV": -0.01, "wavenumbers_per_cm": [3609, 3190, 3166, 3113, 3109, 3089, 3082, 3079, 3058, 3016, 2994, 2111, 2020, 1930, 1520, 1508, 1497, 1490, 1480, 1471, 1452, 1406, 1392, 1345, 1263, 1209, 1056, 1042, 1033, 1030, 1014, 998, 934, 926, 902, 853, 766, 732, 629, 585, 573, 542, 534, 527, 523, 506, 476, 462, 439, 429, 409, 362, 338, 271, 207, 195, 188, 171, 160, 155, 127, 111, 95, 87, 77, 70, 68, 56, 44, 38, 23, -134]}, "positions_Å": {"the saddle": "Al73 2.85 8.34 14.93; O109 2.96 8.55 16.74; H110 2.75 7.76 17.25; Ru112 3.41 10.71 18.41; C113 2.13 11.67 19.77; C114 1.68 10.29 19.72; C115 0.27 9.97 19.31; C116 2.66 9.32 20.03; C117 2.42 7.85 19.88; C118 3.98 9.79 20.35; H119 1.44 12.40 19.37; H120 2.68 12.02 20.64; H121 -0.13 10.80 18.72; H122 0.21 9.05 18.72; H123 -0.37 9.85 20.19; H124 3.33 7.34 19.58; H125 1.62 7.61 19.18; H126 2.13 7.44 20.85; H127 4.75 9.04 20.44; H128 4.10 10.63 21.04; C129 2.44 11.39 16.96; O130 1.81 11.79 16.09; C131 5.39 8.95 17.61; O132 5.80 8.02 18.10; C133 4.80 11.94 18.34; O134 5.57 12.80 18.42", "the surface after the step": "Al73 2.85 8.33 14.91; O109 2.99 8.38 16.77; H110 3.60 7.74 17.13; Ru112 2.85 10.10 18.17; C113 2.17 11.19 19.85; C114 1.26 10.06 19.72; C115 -0.22 10.31 19.60; C116 1.86 8.78 19.68; C117 1.10 7.54 19.34; C118 3.29 8.74 19.84; H119 1.72 12.17 19.70; H120 2.90 11.18 20.65; H121 -0.43 11.14 18.93; H122 -0.77 9.41 19.30; H123 -0.61 10.59 20.59; H124 1.76 6.81 18.87; H125 0.26 7.72 18.66; H126 0.70 7.08 20.24; H127 3.76 7.77 19.65; H128 3.77 9.31 20.63; C129 2.05 11.20 16.89; O130 1.63 11.88 16.06; C133 4.52 10.92 18.12; O134 5.47 11.56 18.28"}}, {"sort": "addition of the face's O–H to its dmbd ligand and its Ru", "equation": "O–H* + Ru(dmbd)(CO)₃ → O–Ru(CO)₃(dmbd·H)*", "reacting_bonds": {"where_the_path's_search_began": "at an OH bonded to one Al, with that group's own hydrogen", "bonds_to_form": ["H107–C118", "Ru112–O106"], "bonds_to_break": ["O106–H107"], "bonds_free_to_break_or_stay": ["Ru112–C118"]}, "outcome": "Two saddles were found on the path. Another proposed path has a saddle 0.27 eV lower in r²SCAN+rVV10, but was passed over, as its product was poorer or its other stages higher or not found.", "doubts": ["Some of these results are doubtful; see the notes after them."], "values": [{"quantity": "barrier, from the bound molecule to the highest saddle", "eV": {"r²SCAN+rVV10": 1.23, "HSE06-D3(BJ)": 1.31, "optB88-vdW": 1.24, "rev-vdW-DF2": 1.26, "ωB97M-V": 1.49}, "agreement": "The slab's 5 methods with dispersion span 0.26 eV, or 21% of r²SCAN+rVV10's value."}, {"quantity": "energy of the highest saddle, from the reactants apart", "eV": {"r²SCAN+rVV10": 0.25, "HSE06-D3(BJ)": 0.27, "optB88-vdW": 0.11, "rev-vdW-DF2": 0.41, "ωB97M-V": 0.48}, "agreement": "The slab's 5 methods with dispersion agree on the sign, and span 0.37 eV, or 148% of r²SCAN+rVV10's value."}, {"quantity": "reaction energy with all the products on the surface, from the reactants apart", "eV": {"r²SCAN+rVV10": -0.33, "HSE06-D3(BJ)": -0.21, "optB88-vdW": -0.5, "rev-vdW-DF2": -0.17, "ωB97M-V": -0.23}, "agreement": "The slab's 5 methods with dispersion agree on the sign, and span 0.33 eV, or 100% of r²SCAN+rVV10's value."}], "notes": ["HSE06-D3(BJ)'s values are less sure, since the program warned of saddle 1 (dispersion reference change)."], "states": [{"state": "saddle 1", "is": "a saddle", "energy_eV": 0.25, "lengths_Å": {"H107–C118": 2.11, "Ru112–O106": 2.83, "O106–H107": 0.96, "Ru112–C118": 3.18}, "angles_deg": {"O106–H107–C118": 148, "Ru112–C118–H107": 64, "H107–O106–Ru112": 88, "C118–Ru112–O106": 59}, "imaginary_wavenumber_per_cm": 98, "bonded_neighbours_Å": {"O106": "H107 0.96, Al75 1.74", "H107": "O106 0.96", "Ru112": "C129 1.82, C133 1.91, C131 1.94, C113 2.19, C114 2.20", "C118": "H128 1.08, H127 1.09, C116 1.36"}, "bader_charges_e": {"O106": -1.42, "H107": 0.58, "Ru112": 0.85, "C118": -0.13, "sum over the atoms from the gas": -0.04}, "gap_eV": {"r²SCAN+rVV10": 2.08, "HSE06-D3(BJ)": 2.84}, "dipole_e_Å": -0.22, "other_bonds_since_the_reactants": "Al89–O134 formed, and Ru112–C116 parted"}, {"state": "the path's end", "is": "a minimum", "energy_eV": -0.33, "lengths_Å": {"H107–C118": 1.08, "Ru112–O106": 2.05, "O106–H107": 2.44, "Ru112–C118": 3.19}, "bonded_neighbours_Å": {"O106": "Al75 1.69, Ru112 2.05", "H107": "C118 1.08", "Ru112": "C129 1.88, C133 1.91, C131 1.92, C113 2.23, C114 2.28, C116 2.34, O106 2.05", "C118": "H107 1.08, H127 1.09, H128 1.10, C116 1.51"}, "bader_charges_e": {"O106": -1.4, "H107": 0.05, "Ru112": 1.09, "C118": 0.06, "sum over the atoms from the gas": 0.49}, "gap_eV": {"r²SCAN+rVV10": 3.37, "HSE06-D3(BJ)": 4.3}, "dipole_e_Å": -0.14}], "notes_on_the_results": {"doubts": ["Another proposed path, which might be lower, came to nothing in DFT. The path has a hump, at which no saddle was found."]}}], "rates": {"about": "Rates are by transition-state theory, from each named method's energies on r²SCAN+rVV10's structures, with a value for each temperature. The spread is the range of the methods' logarithms. rev-vdW-DF2 and optB88-vdW are close kin, so their agreement shows little. Gases are ideal, with their translation, rigid rotation, symmetry number and spin. Calculated vibrations are r²SCAN+rVV10's harmonic ones, of the whole molecule and of the surface's light atoms that it engages. A small imaginary one counts as real, and any under 50 cm⁻¹ is raised to that. Estimated vibrations come from a rule of ours, which turns a gas's rigid motions into soft vibrations and is fitted to calculated ones, so their prefactors are only typical ones. On 919 calculated states, most of them outside that fit, it misses the free energy's thermal part by 12% on average (about 13-fold in a rate at 280 °C), and by far more with bulky ligands, so it's shifted to match a like calculated state where there is one. Every site is taken to cover 0.2 nm², to match the calculated one, to ignore its neighbours and to trap each molecule that strikes it while it's empty. Desorption follows from that by detailed balance. “At once” marks a constant over kT/h, about 10¹³ s⁻¹, where this theory fails and no spread is given. A reaction's rate is how fast an unreacted site is converted for good, if that were its only reaction. A product can fall back until its by-product leaves, or until a further step uses it up, which is assumed to take a second. Only the time that a site spends unreacted is counted, so a rate can exceed that step's. The rate includes the wait for a molecule, so it can't exceed the collisions, and methods that all reach that limit may still differ on the barrier. Tunnelling, other conformers and a weakly bound molecule's free gliding are left out, so the spread isn't the whole error. These are single steps on an ideal face, and not rates of growth.", "celsius": [150, 250, 350, 450], "gas_pressure_Pa": 10, "log10_collisions_with_a_site_per_second": [4.2, 4.1, 4.1, 4.1], "the_whole_molecule": {"vibrations": "calculated", "entropy_of_adsorption_J_per_mol_K_at_250_C_and_1_bar": -196, "desorption": {"log10_prefactor_per_second_at_250_C": 18.2, "arrhenius_activation_energy_eV_at_250_C": {"r²SCAN+rVV10": 0.86, "rev-vdW-DF2": 0.74, "optB88-vdW": 1.02, "HSE06-D3(BJ)": 0.93, "ωB97M-V": 0.89}, "log10_rate_constant_per_second": {"r²SCAN+rVV10": [7.9, 9.9, 11.2, 12.1], "rev-vdW-DF2": [9.4, 11.1, 12.2, 13.0], "optB88-vdW": [6.0, 8.4, 9.9, 11.0], "HSE06-D3(BJ)": [7.1, 9.2, 10.6, 11.6], "ωB97M-V": [7.5, 9.6, 10.9, 11.9], "spread": [3.4, 2.7, 2.3, 2.0]}}, "log10_share_of_sites_taken_if_it_did_not_react": {"r²SCAN+rVV10": [-3.7, -5.7, -7.1, -8.0], "rev-vdW-DF2": [-5.2, -6.9, -8.1, -8.9], "optB88-vdW": [-1.8, -4.2, -5.8, -7.0], "HSE06-D3(BJ)": [-2.9, -5.1, -6.5, -7.6], "ωB97M-V": [-3.3, -5.4, -6.8, -7.8], "spread": [3.4, 2.7, 2.3, 1.9]}}, "reactions": [{"equation": "Ru(dmbd)(CO)₃ → Ru(dmbd)(CO)₂* + CO", "vibrations": "calculated", "over_its_transition_state_from_the_bound_molecule": {"log10_prefactor_per_second_at_250_C": 12.7, "arrhenius_activation_energy_eV_at_250_C": {"r²SCAN+rVV10": 1.53, "rev-vdW-DF2": 1.61, "optB88-vdW": 1.5, "HSE06-D3(BJ)": 1.61, "ωB97M-V": 1.44}, "log10_rate_constant_per_second": {"r²SCAN+rVV10": [-5.5, -2.1, 0.3, 2.0], "rev-vdW-DF2": [-6.4, -2.8, -0.3, 1.5], "optB88-vdW": [-5.1, -1.7, 0.6, 2.3], "HSE06-D3(BJ)": [-6.5, -2.8, -0.3, 1.5], "ωB97M-V": [-4.4, -1.1, 1.1, 2.7], "spread": [2.1, 1.7, 1.4, 1.2]}}, "log10_reverse_rate_constant_per_second": {"r²SCAN+rVV10": [6.0, 7.2, 7.9, 8.5], "rev-vdW-DF2": [6.5, 7.6, 8.3, 8.8], "optB88-vdW": [6.4, 7.5, 8.2, 8.8], "HSE06-D3(BJ)": [5.5, 6.8, 7.6, 8.3], "ωB97M-V": [4.8, 6.2, 7.1, 7.8], "spread": [1.7, 1.4, 1.2, 1.0]}, "desorption_of_its_by_product": {"log10_rate_constant_per_second": {"r²SCAN+rVV10": [12.9, "at once", "at once", "at once"], "rev-vdW-DF2": ["at once", "at once", "at once", "at once"], "optB88-vdW": [12.4, 12.8, 13.0, 13.1], "HSE06-D3(BJ)": ["at once", "at once", "at once", "at once"], "ωB97M-V": [12.6, 12.9, "at once", "at once"]}}, "log10_chance_that_a_colliding_molecule_reacts_before_it_leaves": {"r²SCAN+rVV10": [-13.4, -11.9, -10.9, -10.1], "rev-vdW-DF2": [-15.8, -13.8, -12.5, -11.5], "optB88-vdW": [-11.2, -10.1, -9.3, -8.8], "HSE06-D3(BJ)": [-13.6, -12.0, -11.0, -10.2], "ωB97M-V": [-11.9, -10.7, -9.8, -9.2], "spread": [4.6, 3.7, 3.2, 2.7]}, "log10_rate_per_site_per_second_if_it_were_the_only_reaction": {"r²SCAN+rVV10": [-9.2, -7.8, -6.8, -6.0], "rev-vdW-DF2": [-11.6, -9.7, -8.4, -7.4], "optB88-vdW": [-7.0, -6.0, -5.2, -4.7], "HSE06-D3(BJ)": [-9.4, -7.9, -6.9, -6.1], "ωB97M-V": [-7.7, -6.6, -5.7, -5.1], "spread": [4.6, 3.7, 3.2, 2.7]}}, {"equation": "O–H* + Ru(dmbd)(CO)₃ → O–Ru(CO)₃(dmbd·H)*", "note": "By r²SCAN+rVV10 at 150 °C its product mostly falls back, so its rate rests on the assumed further step, and would be higher if that is quicker.", "vibrations": "calculated and estimated", "over_its_transition_state_from_the_bound_molecule": {"log10_prefactor_per_second_at_250_C": 12.7, "log10_rate_constant_per_second": {"r²SCAN+rVV10": [-1.7, 1.1, 2.9, 4.3], "rev-vdW-DF2": [-2.0, 0.8, 2.7, 4.1], "optB88-vdW": [-1.8, 1.0, 2.9, 4.2], "HSE06-D3(BJ)": [-2.7, 0.3, 2.3, 3.7], "ωB97M-V": [-4.8, -1.5, 0.8, 2.5], "spread": [3.1, 2.6, 2.1, 1.8]}}, "log10_rate_per_site_per_second_if_it_were_the_only_reaction": {"r²SCAN+rVV10": [-11.0, -11.7, -12.2, -12.5], "rev-vdW-DF2": [-12.8, -13.2, -13.4, -13.6], "optB88-vdW": [-8.9, -10.0, -10.7, -11.3], "HSE06-D3(BJ)": [-12.4, -12.8, -13.1, -13.3], "ωB97M-V": [-12.2, -12.7, -13.0, -13.2], "spread": [3.9, 3.2, 2.7, 2.3]}}]}, "notes_on_the_results": {"doubts": ["D3's coefficients for Ru switch near these structures, by a step of about 0.09 eV for each such atom, so HSE06-D3(BJ)'s values are less sure."]}, "run_times": ["placing of the adsorbate's starts, by geometry alone: 4 s on 4 vCPUs (Intel Xeon).", "relaxations with a learned potential, and not DFT, 2 runs (134 atoms): 2 to 66 s each on one shared H100.", "anneals by molecular dynamics, and relaxations with a learned potential, and not DFT, 4 runs (132 to 134 atoms): 30 to 62 s each on one shared H100.", "search for poses with the learned potential PET-MAD-S 1.6.0 and D3 (134 atoms): 1,559 s on 16 vCPUs (AMD EPYC).", "r²SCAN+rVV10 relaxation, with the learned potential PET-MAD choosing the steps, 16 runs (111 to 134 atoms): 32 to 126 s each on 16 vCPUs (AMD EPYC).", "r²SCAN+rVV10 single point, with a search for lower electronic states, 26 runs (111 to 134 atoms): 38 to 140 s each on 16 vCPUs (AMD EPYC).", "r²SCAN+rVV10 relaxation of a molecule in the DFT code, with the learned potential PET-MAD choosing the steps (23 atoms): 43 s on 16 vCPUs (AMD EPYC).", "r²SCAN+rVV10 single point of a molecule in the DFT code, with a search for lower electronic states (23 atoms): 45 s on 16 vCPUs (AMD EPYC).", "search for the step's paths with the learned potential PET-MAD and D3(BJ), 2 runs (134 atoms): 5,321 to 5,713 s each on 16 vCPUs (AMD EPYC).", "first guesses at the step's saddles with the learned potential PET-MAD and D3(BJ), 2 runs (134 atoms): 786 to 836 s each on 16 vCPUs (AMD EPYC).", "searches for saddles and their ends with a learned potential, and not DFT, 6 runs (134 atoms): 33 to 412 s each on one shared H100.", "turning groups about their bonds, with no energies, 2 runs: 3 s each on 4 vCPUs (AMD EPYC).", "checks of the proposed structures with the learned potential PET-MAD and D3(BJ), 2 runs (134 atoms): 241 to 387 s each on 8 vCPUs (AMD EPYC, Intel Xeon).", "r²SCAN+rVV10 search for saddles and their ends in the DFT code, with the learned potential PET-MAD choosing the steps, 3 runs (134 atoms): 3,737 to 6,456 s each on 16 vCPUs (AMD EPYC).", "rev-vdW-DF2 single point of a molecule in the DFT code, with a search for lower electronic states (23 atoms): 19 s on 16 vCPUs (AMD EPYC).", "optB88-vdW single point of a molecule in the DFT code, with a search for lower electronic states (23 atoms): 19 s on 16 vCPUs (AMD EPYC).", "HSE06-D3(BJ) single point of a molecule in the DFT code, with a search for lower electronic states (23 atoms): 10 s on one H200.", "ωB97M-V single point of a molecule in the DFT code, with a search for lower electronic states (23 atoms): 23 s on one H200.", "rev-vdW-DF2 single point, with a search for lower electronic states, 3 runs (111 to 134 atoms): 29 to 56 s each on 16 vCPUs (AMD EPYC).", "optB88-vdW single point, with a search for lower electronic states, 3 runs (111 to 134 atoms): 49 to 58 s each on 16 vCPUs (AMD EPYC, Intel Xeon).", "HSE06-D3(BJ) single point, with a search for lower electronic states, 2 runs (111 to 132 atoms): 12 to 15 s each on one H200.", "ωB97M-V single point, with a search for lower electronic states, 2 runs (111 to 134 atoms): 26 to 27 s each on one H200.", "rev-vdW-DF2 single points on 4 structures in the DFT code, with a search for lower electronic states, 2 runs (134 atoms): 151 to 157 s each on 16 vCPUs (AMD EPYC).", "optB88-vdW single points on 4 structures in the DFT code, with a search for lower electronic states, 2 runs (134 atoms): 197 to 199 s each on 16 vCPUs (AMD EPYC).", "HSE06-D3(BJ) single points on 4 structures in the DFT code, with a search for lower electronic states, 2 runs (134 atoms): 51 to 55 s each on one H200.", "ωB97M-V single points on 4 structures in the DFT code, with a search for lower electronic states, 2 runs (134 atoms): 98 to 107 s each on one H200.", "r²SCAN+rVV10 relaxation of a molecule in the DFT code, with the learned potential PET-MAD choosing the steps, 2 runs (2 atoms): 18 to 19 s each on 8 vCPUs (AMD EPYC).", "r²SCAN+rVV10 single point of a molecule in the DFT code, with a search for lower electronic states, 2 runs (2 atoms): 13 to 30 s each on 8 vCPUs (AMD EPYC).", "rev-vdW-DF2 single point of a molecule in the DFT code, with a search for lower electronic states, 2 runs (2 atoms): 9 to 18 s each on 8 vCPUs (AMD EPYC).", "optB88-vdW single point of a molecule in the DFT code, with a search for lower electronic states, 2 runs (2 atoms): 14 to 18 s each on 8 vCPUs (AMD EPYC).", "HSE06-D3(BJ) single point of a molecule in the DFT code, with a search for lower electronic states, 2 runs (2 atoms): 14 to 18 s each on 8 vCPUs (AMD EPYC).", "ωB97M-V single point of a molecule in the DFT code, with a search for lower electronic states, 2 runs (2 atoms): 36 to 43 s each on 8 vCPUs (AMD EPYC).", "r²SCAN+rVV10 search for saddles and their ends in the DFT code, with the learned potential PET-MAD choosing the steps (134 atoms): 354 s on one H100.", "r²SCAN+rVV10 search for saddles and their ends in the DFT code, with the learned potential PET-MAD choosing the steps (134 atoms): 291 s on one H200.", "ωB97M-V single point, with a search for lower electronic states (132 atoms): 40 s on one H100.", "rev-vdW-DF2 single points on 7 structures in the DFT code, with a search for lower electronic states (134 atoms): 410 s on 16 vCPUs (AMD EPYC).", "optB88-vdW single points on 7 structures in the DFT code, with a search for lower electronic states (134 atoms): 389 s on 16 vCPUs (Intel Xeon).", "HSE06-D3(BJ) single points on 7 structures in the DFT code, with a search for lower electronic states (134 atoms): 95 s on one H200.", "ωB97M-V single points on 7 structures in the DFT code, with a search for lower electronic states (134 atoms): 259 s on one H200.", "r²SCAN+rVV10 force constants by finite differences in the DFT code, 11 runs (23 to 134 atoms): 58 to 1,112 s each on 16 vCPUs (AMD EPYC).", "HSE06-D3(BJ) single point, with a search for lower electronic states (134 atoms): 13 s on one H100.", "r²SCAN+rVV10 force constants by finite differences in the DFT code (2 atoms): 55 s on 8 vCPUs (AMD EPYC)."]}